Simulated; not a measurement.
{"formula": "Mn(SCN)2", "space_group": "C2/m", "property": "band gap", "method": {"name": "HSE06, without phonons or spin–orbit coupling", "program": "dft", "known_error": "In our tests on 44 magnetic insulators of 3d metals, HSE06 missed the measured gap, mostly an edge of absorption, by 0.7 eV on average, and was usually too wide."}, "notes": ["Whether the gap is direct is judged in the zone of the magnetic cell, which is twice as large as the crystal's primitive cell and folds its bands.", "Excitations within a partly filled d shell can absorb light far below this gap.", "The remaining notes are on the crystal's structure and ground state.", "r²SCAN+rVV10 can choose the wrong magnetic order, or give one to a crystal that really has none."], "values": {"band_gap_eV": 3.7, "gap_type": "indirect", "least_direct_gap_eV": 3.91}, "measured": ["Measured: band gap 4.2 eV (powder, diffuse reflectance)."], "structure": {"cell": {"a": 10.653, "b": 3.846, "c": 6.11, "beta": 103.22}, "sites": [["Mn", "2a", 0, 0, 0], ["C", "4i", 0.2424, 0, 0.7802], ["N", "4i", 0.1419, 0, 0.8273], ["S", "4i", 0.3829, 0, 0.7162]], "relaxed_in": "r²SCAN+rVV10", "starting_structure": "a calculated one from the Open Quantum Materials Database"}, "ground_state": {"method": "r²SCAN+rVV10", "program": "dft", "energy_above_hull_meV_per_atom": 268, "band_gap_eV": 2.19, "magnetic_order": "antiferromagnetic"}, "run_times": {"this_property": ["HSE06 single point with band energies (14 atoms, 32 k-points, bands at 7 k-points, spin-polarised): 30 s on 16 vCPUs (AMD EPYC)."]}}